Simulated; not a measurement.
{"material": "amorphous SiO₂/largely crystalline HfO₂ with an oxide layer of V, at 10.9×10¹⁴ cations/cm²", "family": "thinner and thicker dipole layers between amorphous silica and largely crystalline hafnia", "design": {"dopant": "V", "codopant": null, "share": 50, "cations": 12}, "added_cations_1e14_per_cm2": {"V": 10.88}, "method": "Learned potentials made this structure. NEP89 quenched the two films, and PET-MAD relaxed them, and then, with every mass set to 25 u, melted the middle of the stack at 5000 K, held it at 3200 K for 4.5 ps, cooled it to 1400 K in 9 ps and then to 100 K, and relaxed it. r²SCAN at 500 eV (PAW, Γ point, dipole correction) then relaxed it for up to 12 steps, towards 0.12 eV/Å. Atoms tagged 0 stayed where the potentials put them, and those tagged 2 moved as one body. The undoped stacks' and crystalline oxides' values were calculated beforehand in the DFT code, with the same PAW files. A threshold shift is the vacuum step of a blank, which is the same stack with a layer of HfO₂, less this stack's. Each film's order is measured by the strongest Bragg peak of its outermost 12 cations, which is 1 in a perfect crystal. With only that many atoms, even a glass has a sizeable peak by chance. They are mostly atoms that are held during the melt, so either film can be less ordered nearer the layer. A cell counts only if a chain of bonds to oxygen joins the silica to the hafnia. By our own rule, a bond is within 1.25 times the sum of two covalent radii, or 3.1 Å for Ag, Cd, Hg, Tl, Pb, Bi and Po. This test wasn't applied to the blank's cells, or to those of the check against measurements. The blank's layer has as many cations as this one. What HSE06 adds to the blank is taken from a blank with eight.", "check_against_measurements": "At this dose the method failed its check. With La, Al and Y, mean shifts from the blank were 0.37 V off, where predicting no shift gives 0.29, though the three came out in the measured order. From the stack with no layer, which wasn't the check's zero, they were 0.20 V off. The measured values were interpolated or scaled from other doses, and the other elements and quantities are unchecked at this one. No measured shift was compared for V.", "limits": "There is no silicon channel, gate metal or fixed charge, and the layer was put at the interface by hand. The potentials have no explicit long-range electrostatics. PET-MAD's energies favour large dipoles more than r²SCAN's do, so it probably exaggerates differences between layers. The slab's free faces can set its gap. The melt's height is fixed by an assumed volume for each oxide, which the added thickness mostly repeats.", "zero_of_the_shifts": "The blank only adds HfO₂ to HfO₂, which should shift nothing, yet its vacuum step lies 0.41 ± 0.05 V from that of the stack with no layer, for an unknown cause. So the zero of these shifts is unsure by about that much, and those from the blank were mostly more negative than the measured ones.", "threshold_shift_of_all_cells_V": {"mean": -0.652, "standard_error": 0.079, "cells": 111, "mean_from_the_stack_with_no_layer": -0.259}, "r2SCAN": {"vacuum_step_hafnia_less_silica_eV": -0.776, "slab_gap_eV": 1.362, "highest_filled_state_shares": {"Si": 0.0, "O": 0.96, "Hf": 0.04, "V": 0.0}, "lowest_empty_state_shares": {"Si": 0.0, "O": 0.27, "Hf": 0.01, "V": 0.72}, "threshold_shift_V": -0.729, "largest_force_left_eV_per_angstrom": 0.734, "dopants": {"V": {"effective_coordination_number": 3.85, "oxygen_bond_angstrom": 1.717, "share_of_its_oxygens_on_Si": 0.1, "share_of_its_oxygens_on_Hf": 0.66}}, "strongest_Bragg_peak_of_the_outermost": {"Hf": 1.0, "Si": 0.63}, "fewest_bonds_to_cut_to_part_the_films": 6, "Si_O_Si_bridges": 45, "oxygens_on_one_Si": 6, "O_O_bonds": 0}, "structure_from_the_learned_potentials": {"cell_angstrom": [10.5, 10.5, 32.0], "elements": "Si O Si O O O O O O Si O O Si O O O Si O O O Si O O O Si O O O O O Si O Si Si Si Si Si Si O O O O O Si Si O O O Si O O Si O Si Si O O Si O Si O O O O Si O O O O O Si O O Hf O O O O O O O O Hf Hf O Hf O O Hf O O O O O O O O O Hf Hf Hf Hf Hf Hf Hf O Hf O O O O O Hf Hf Hf Hf O O O Hf O O O Hf O O O Hf O O O O O Hf Hf O O O O Hf O Hf O O O O V O O V V O O O V O V O O O O V O V V O O O O O O O O O V V O O V V O O O O O O", "tags": "001010011000010001111111000001010000111000110110110101100110010001101110211221221112112121212112221212111221111211212211222211222212122112121221111111111111111111111111111111111111111111", "positions_angstrom": [[4.132, 8.754, 6.01], [2.688, 8.373, 5.308], [9.579, 8.566, 12.786], [7.721, 10.191, 6.371], [7.103, 9.699, 11.225], [3.812, 10.216, 6.617], [1.936, 1.716, 6.128], [3.81, 3.312, 10.018], [5.757, 7.497, 11.633], [5.612, 3.394, 6.722], [0.353, 2.418, 8.218], [10.269, 0.332, 6.724], [8.254, 7.881, 8.545], [9.227, 2.96, 10.364], [8.756, 3.938, 7.98], [3.432, 5.638, 8.428], [9.342, 2.672, 8.811], [1.612, 2.14, 10.61], [0.499, 8.76, 16.844], [6.195, 3.146, 10.954], [4.696, 6.567, 10.844], [5.516, 5.473, 9.971], [7.126, 1.52, 12.696], [1.361, 6.381, 10.019], [0.407, 1.832, 6.68], [3.043, 1.366, 8.397], [9.001, 9.326, 8.528], [4.945, 4.82, 6.298], [0.233, 7.231, 5.629], [0.132, 7.971, 11.7], [9.237, 6.753, 6.068], [3.691, 7.548, 10.0], [8.638, 3.799, 6.353], [2.546, 6.866, 9.053], [3.883, 5.871, 6.873], [1.753, 7.31, 6.155], [0.594, 6.426, 11.437], [6.744, 3.085, 12.471], [3.781, 0.762, 10.91], [9.83, 2.774, 5.852], [2.514, 5.866, 5.978], [5.71, 3.415, 8.326], [5.264, 4.965, 22.973], [7.498, 10.464, 12.637], [7.04, 8.724, 6.152], [3.901, 5.688, 11.917], [10.252, 8.298, 14.238], [8.46, 1.379, 8.333], [5.313, 3.867, 9.817], [8.408, 9.082, 16.171], [4.424, 7.41, 6.898], [7.229, 8.073, 11.334], [5.634, 8.903, 5.347], [2.828, 5.058, 12.929], [9.461, 3.852, 11.694], [9.16, 6.843, 7.691], [8.917, 5.226, 5.64], [3.066, 1.886, 9.927], [7.878, 7.405, 10.014], [3.354, 1.25, 6.829], [6.888, 8.104, 7.673], [5.744, 3.837, 13.533], [7.098, 3.296, 6.056], [4.581, 2.198, 6.317], [8.854, 0.055, 7.483], [0.014, 5.689, 18.41], [2.601, 3.481, 12.665], [1.863, 7.658, 7.775], [8.232, 7.678, 12.551], [1.476, 5.916, 12.693], [1.485, 2.397, 12.219], [8.114, 7.74, 5.405], [9.101, 1.539, 26.638], [3.71, 10.419, 22.553], [7.868, 1.463, 23.057], [6.292, 1.536, 26.688], [9.102, 5.041, 26.636], [7.815, 8.542, 23.097], [1.362, 3.287, 24.876], [3.857, 8.537, 26.639], [4.107, 1.146, 18.663], [8.235, 4.996, 23.109], [4.918, 8.842, 14.267], [10.396, 10.286, 26.265], [5.529, 6.852, 14.514], [4.529, 3.18, 22.684], [3.852, 1.544, 26.634], [8.263, 9.84, 20.904], [7.729, 1.538, 25.165], [2.906, 9.903, 20.716], [3.893, 6.786, 24.679], [7.054, 3.603, 21.164], [9.108, 8.539, 26.639], [1.596, 7.248, 19.829], [1.062, 1.46, 17.623], [3.849, 5.041, 26.64], [6.291, 5.037, 26.689], [3.887, 3.294, 24.679], [2.02, 0.413, 19.023], [5.146, 6.788, 26.265], [6.859, 5.185, 20.002], [2.481, 5.039, 25.163], [8.623, 3.125, 22.315], [8.623, 6.803, 22.404], [5.05, 6.897, 22.67], [6.612, 3.288, 24.875], [10.399, 6.788, 26.26], [0.361, 9.904, 19.674], [5.83, 3.455, 18.716], [5.119, 5.985, 19.456], [0.127, 10.168, 22.164], [9.138, 3.286, 24.681], [2.802, 5.046, 16.355], [3.757, 7.384, 19.412], [7.729, 5.038, 25.164], [1.36, 8.616, 21.429], [9.141, 10.286, 24.681], [1.042, 5.038, 26.686], [5.272, 9.034, 22.605], [6.884, 10.271, 22.407], [1.042, 1.537, 26.692], [6.298, 8.539, 26.69], [6.615, 10.287, 24.873], [5.141, 3.288, 26.263], [9.357, 3.537, 16.779], [2.66, 9.109, 18.107], [6.617, 6.789, 24.878], [5.149, 10.286, 26.263], [1.365, 10.288, 24.876], [3.892, 10.284, 24.682], [2.467, 8.805, 23.073], [9.142, 6.789, 24.678], [2.657, 4.217, 22.634], [2.484, 8.539, 25.165], [2.478, 1.538, 25.166], [9.321, 1.82, 20.758], [1.74, 1.914, 20.41], [1.368, 6.79, 24.871], [6.716, 9.598, 13.767], [10.392, 3.286, 26.265], [8.112, 3.946, 12.55], [7.734, 8.538, 25.166], [1.049, 8.536, 26.688], [1.51, 6.594, 16.001], [3.483, 8.939, 12.696], [3.618, 7.094, 21.402], [0.337, 2.468, 16.386], [2.743, 1.663, 22.963], [10.476, 7.223, 21.79], [9.735, 0.182, 20.825], [4.295, 3.01, 19.006], [9.122, 10.131, 12.736], [3.372, 6.741, 17.49], [0.053, 3.034, 12.562], [7.043, 10.301, 16.303], [4.928, 4.724, 16.223], [1.636, 3.232, 21.595], [9.885, 5.361, 11.307], [1.823, 0.938, 12.886], [5.479, 9.638, 16.067], [3.433, 5.227, 14.409], [3.364, 0.122, 12.522], [6.932, 0.254, 18.044], [9.791, 8.124, 15.891], [2.298, 8.022, 16.696], [8.948, 5.713, 20.524], [4.439, 0.494, 13.697], [4.051, 3.197, 20.687], [3.172, 3.868, 18.069], [10.414, 1.52, 15.199], [0.207, 3.175, 22.414], [6.736, 6.69, 21.48], [3.139, 8.646, 15.411], [9.316, 6.479, 16.156], [8.488, 5.006, 16.669], [5.639, 5.146, 14.798], [1.513, 3.606, 15.83], [1.132, 4.567, 20.467], [5.52, 10.493, 19.023], [0.25, 5.952, 19.969], [7.675, 5.325, 18.07], [7.302, 1.175, 15.576], [5.962, 0.369, 20.548], [7.339, 4.909, 15.374], [5.303, 1.246, 22.762], [5.15, 8.866, 19.064]]}, "structure_after_r2SCAN": {"cell_angstrom": [10.5, 10.5, 32.0], "elements": "Si O Si O O O O O O Si O O Si O O O Si O O O Si O O O Si O O O O O Si O Si Si Si Si Si Si O O O O O Si Si O O O Si O O Si O Si Si O O Si O Si O O O O Si O O O O O Si O O Hf O O O O O O O O Hf Hf O Hf O O Hf O O O O O O O O O Hf Hf Hf Hf Hf Hf Hf O Hf O O O O O Hf Hf Hf Hf O O O Hf O O O Hf O O O Hf O O O O O Hf Hf O O O O Hf O Hf O O O O V O O V V O O O V O V O O O O V O V V O O O O O O O O O V V O O V V O O O O O O", "tags": "001010011000010001111111000001010000111000110110110101100110010001101110211221221112112121212112221212111221111211212211222211222212122112121221111111111111111111111111111111111111111111", "positions_angstrom": [[4.132, 8.754, 6.01], [2.688, 8.373, 5.308], [9.532, 8.493, 12.85], [7.721, 10.191, 6.371], [7.14, 9.692, 11.211], [3.812, 10.216, 6.617], [1.936, 1.716, 6.128], [3.855, 3.274, 10.043], [5.749, 7.504, 11.626], [5.612, 3.394, 6.722], [0.353, 2.418, 8.218], [10.269, 0.332, 6.724], [8.254, 7.881, 8.545], [9.248, 2.933, 10.371], [8.756, 3.938, 7.98], [3.432, 5.638, 8.428], [9.342, 2.672, 8.811], [1.661, 2.129, 10.625], [0.564, 8.848, 16.788], [6.227, 3.189, 11.018], [4.685, 6.548, 10.876], [5.499, 5.465, 9.984], [7.159, 1.501, 12.715], [1.353, 6.41, 10.022], [0.407, 1.832, 6.68], [3.043, 1.366, 8.397], [9.001, 9.326, 8.528], [4.945, 4.82, 6.298], [0.233, 7.231, 5.629], [0.122, 7.933, 11.785], [9.237, 6.753, 6.068], [3.684, 7.527, 10.023], [8.638, 3.799, 6.353], [2.546, 6.866, 9.053], [3.883, 5.871, 6.873], [1.753, 7.31, 6.155], [0.61, 6.408, 11.454], [6.82, 3.083, 12.521], [3.816, 0.732, 10.943], [9.83, 2.774, 5.852], [2.514, 5.866, 5.978], [5.71, 3.415, 8.326], [4.893, 4.718, 23.13], [7.496, 10.435, 12.644], [7.04, 8.724, 6.152], [3.944, 5.68, 11.994], [10.077, 8.157, 14.339], [8.46, 1.379, 8.333], [5.344, 3.854, 9.838], [8.506, 9.638, 16.182], [4.424, 7.41, 6.898], [7.223, 8.064, 11.322], [5.634, 8.903, 5.347], [2.852, 5.054, 13.0], [9.524, 3.819, 11.697], [9.16, 6.843, 7.691], [8.917, 5.226, 5.64], [3.109, 1.85, 9.942], [7.877, 7.395, 10.008], [3.354, 1.25, 6.829], [6.888, 8.104, 7.673], [5.927, 3.856, 13.667], [7.098, 3.296, 6.056], [4.581, 2.198, 6.317], [8.854, 0.055, 7.483], [-0.409, 5.728, 18.467], [2.666, 3.466, 12.706], [1.863, 7.658, 7.775], [8.189, 7.63, 12.55], [1.497, 5.885, 12.688], [1.558, 2.385, 12.237], [8.114, 7.74, 5.405], [8.919, 1.294, 26.927], [3.508, 10.178, 22.857], [7.619, 1.21, 23.355], [6.11, 1.292, 26.978], [8.92, 4.797, 26.925], [7.652, 8.304, 23.382], [1.18, 3.043, 25.166], [3.675, 8.293, 26.928], [3.99, 1.045, 18.971], [8.04, 4.782, 23.375], [4.971, 8.705, 14.328], [10.214, 10.041, 26.554], [5.681, 6.785, 14.56], [4.184, 2.886, 22.928], [3.67, 1.299, 26.923], [8.127, 9.426, 21.149], [7.547, 1.294, 25.454], [2.656, 9.677, 20.984], [3.711, 6.542, 24.969], [7.036, 3.452, 21.341], [8.926, 8.295, 26.928], [1.313, 7.126, 19.912], [1.129, 1.471, 17.854], [3.667, 4.797, 26.929], [6.109, 4.792, 26.979], [3.705, 3.05, 24.968], [1.857, 0.235, 19.268], [4.964, 6.543, 26.554], [6.704, 5.051, 20.243], [2.299, 4.795, 25.452], [8.399, 2.875, 22.628], [8.436, 6.586, 22.673], [4.744, 6.663, 22.892], [6.43, 3.044, 25.165], [10.217, 6.544, 26.55], [0.056, 9.925, 19.629], [5.751, 3.366, 19.01], [5.042, 5.994, 19.655], [0.095, 9.704, 22.268], [8.956, 3.042, 24.971], [2.94, 5.006, 16.441], [3.676, 7.356, 19.544], [7.547, 4.794, 25.454], [1.351, 8.16, 21.765], [8.959, 10.042, 24.97], [0.86, 4.794, 26.976], [5.106, 8.8, 22.776], [6.737, 10.014, 22.629], [0.86, 1.292, 26.982], [6.116, 8.295, 26.98], [6.433, 10.043, 25.162], [4.96, 3.044, 26.552], [9.518, 3.685, 17.045], [2.572, 8.986, 18.306], [6.435, 6.545, 25.168], [4.967, 10.042, 26.552], [1.183, 10.044, 25.166], [3.71, 10.04, 24.971], [2.409, 8.442, 23.39], [8.96, 6.545, 24.968], [2.355, 3.96, 22.772], [2.302, 8.295, 25.454], [2.296, 1.294, 25.455], [9.15, 1.439, 21.176], [1.562, 1.793, 20.671], [1.186, 6.545, 25.16], [6.646, 9.573, 13.722], [10.21, 3.042, 26.554], [8.2, 3.911, 12.585], [7.552, 8.294, 25.455], [0.867, 8.292, 26.977], [1.492, 6.488, 16.234], [3.54, 8.916, 12.801], [3.318, 6.929, 21.526], [0.424, 2.499, 16.626], [2.578, 1.387, 23.314], [10.375, 6.826, 22.011], [9.576, -0.177, 21.03], [4.198, 2.916, 19.217], [9.104, 10.067, 12.809], [3.391, 6.691, 17.645], [0.117, 3.007, 12.564], [6.904, 10.468, 16.415], [5.07, 4.702, 16.266], [1.312, 3.235, 21.612], [9.921, 5.327, 11.294], [1.871, 0.92, 12.903], [5.546, 9.497, 16.116], [3.332, 5.263, 14.501], [3.422, 0.108, 12.584], [6.755, 0.345, 18.163], [9.661, 8.392, 16.006], [2.259, 7.937, 16.803], [8.696, 5.76, 20.634], [4.435, 0.535, 13.777], [3.885, 3.127, 20.872], [3.203, 3.831, 18.199], [10.404, 1.578, 15.452], [-0.099, 3.235, 22.479], [6.505, 6.43, 21.842], [3.184, 8.483, 15.534], [9.004, 6.946, 16.602], [8.695, 5.178, 17.122], [6.013, 5.119, 14.969], [1.631, 3.548, 15.999], [0.866, 4.487, 20.405], [5.465, 10.481, 19.264], [-0.024, 5.927, 20.066], [7.561, 5.148, 18.29], [6.877, 1.333, 15.653], [6.052, 0.326, 20.741], [7.616, 5.044, 15.615], [5.072, 1.0, 22.881], [5.063, 8.856, 19.305]]}, "notes_on_the_results": {"note": "This is one small cell. Its step scatters from cell to cell by 0.6 to 1.2 V, depending on the layer, so only the mean of many is a prediction. A state's shares are as the DFT code divides it among the atoms, and another division would give other shares. In 27 of the 111 cells in the mean, cutting 3 bonds or fewer would part the two films. The other 84 have a mean shift of −0.61 ± 0.08 V."}, "run_times": ["melt and quench of 2 cells with the learned potential PET-MAD, 64 runs (186 atoms): 2,496 to 8,073 s each on 4 vCPUs (AMD EPYC, Intel Xeon).", "r²SCAN relaxation, 127 runs (186 atoms): 136 to 1,476 s each on 16 vCPUs (AMD EPYC, Intel Xeon).", "HSE06 single point, 4 runs (186 atoms): 783 to 1,793 s each on 16 vCPUs (AMD EPYC, Intel Xeon)."]}